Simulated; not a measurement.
{"formula": "KNaLaNbO5", "space_group": "P4/nmm", "property": "point defect", "of": {"defect": "La vacancy"}, "method": {"name": "r²SCAN supercell at one k-point, searched from several starting structures in PBEsol, corrected for its size, and set against HSE06's band edges", "program": "VASP 6.6.1, with our DFT code for the band edges and the permittivity, and pydefect 0.10.1 for the correction", "known_error": "This sort of defect wasn't checked systematically, but donors' levels deeper than 0.1 eV were 0.4 eV from measured ones on average, and anion vacancies' 0.6 eV, and localised holes were up to 0.8 eV too deep; formation energies were 0.5 eV off for Schottky and Frenkel pairs, nearly all in halides, and a like calculation of neutral oxygen vacancies was 0.8 eV off."}, "notes": ["Charges from +3 to −3 were calculated, in a supercell of 72 atoms whose images lie 11.6 Å apart. There, at one mean-value k-point, away from Γ, VASP relaxed 50 defect structures with PBEsol, and then, with r²SCAN, the best at each charge that the defect held. A relaxation stops, often at its first step in the second functional, once it is predicted to gain under 4 meV more in the first or 8 meV in the second, and that gain is counted. One that runs out of steps may have up to 50 meV left. The size correction (after Kumagai and Oba) uses a static permittivity of 13.7 to 13.9 by axis.", "At a charge of −1 or above, the vacancy's holes can bond the anions around it in many ways. So further starting structures brought those anions together, or moved one towards the empty site. The most promising new structures, if any, were also relaxed in r²SCAN, and count where it finds them clearly lower. A still lower one isn't ruled out. Much of the conduction-band bottom lies on La, whose 4f levels r²SCAN misplaces, so the defect's levels are less sure than usual.", "The remaining notes are on the crystal's structure and ground state.", "In a wide-gap oxide of Ti, V, Nb, Ta, Mo or W, the gap in r²SCAN is typically 0 to 15% below the measured edge of absorption, by our tests."], "caution": "Some of these results are doubtful; see the notes after them.", "structure": {"origin_choice": 2, "cell": {"a": 5.796, "c": 8.271}, "sites": [["K", "2a", 0.75, 0.25, 0], ["Na", "2c", 0.25, 0.25, 0.2413], ["La", "2b", 0.75, 0.25, 0.5], ["Nb", "2c", 0.25, 0.25, 0.747], ["O", "2c", 0.25, 0.25, 0.9686], ["O", "8j", 0.0216, 0.0216, 0.6762]], "relaxed_in": "r²SCAN", "starting_structure": "a measured one from the Crystallography Open Database"}, "values": {"host_band_gap_eV": 5.07, "stable_charges": null, "transition_levels": [{"charges": "+2/+1", "above_valence_band_eV": 0.85, "below_conduction_band_eV": 4.22}, {"charges": "+1/0", "above_valence_band_eV": 0.96, "below_conduction_band_eV": 4.11}, {"charges": "0/-1", "above_valence_band_eV": null, "below_conduction_band_eV": null}, {"charges": "-1/-2", "above_valence_band_eV": null, "below_conduction_band_eV": null}, {"charges": "-2/-3", "above_valence_band_eV": 2.03, "below_conduction_band_eV": 3.04, "kind": "hole localised at the defect"}], "formation_energy_with_fermi_level_at_valence_band_top_eV": {"+2": 3.97, "+1": 4.81, "0": 5.77, "-1": null, "-2": 8.43, "-3": 10.46}, "formation_energy_with_fermi_level_in_mid_gap_eV": 2.86, "growth_for_these_energies": {"favours_the_defect": "most", "chemical_potentials_from_elements_at_0_K_eV": {"La": -8.09}, "in_equilibrium_with": ["O₂ gas at 1000 K and 1 bar", "solid K₃NbO₄ (structure by analogy)", "solid Na₃NbO₄ from the Materials Project", "solid KNbO₃ from the Materials Project"]}, "opposite_growth": {"chemical_potentials_from_elements_at_0_K_eV": {"La": -1.91}, "in_equilibrium_with": ["elemental K", "solid La₂O₃ from the Materials Project", "solid NaNbO₂ from the Materials Project"], "adds_to_formation_energy_eV": 6.18}, "unpaired_electrons": {"+2": 1, "+1": 2, "0": 1, "-1": 0, "-2": 1, "-3": 0}, "capture_of_a_carrier": {"charge_before": -2, "captures": "electron", "zero_phonon_line_eV": 3.04, "relaxation_energy_eV": 1.72, "mean_phonon_energy_meV": 51, "huang_rhys_factor": 33.9, "classical_barrier_to_nonradiative_capture_eV": 0.25, "emission_peak_if_radiative_eV": 1.32, "emission_width_at_300_K_eV": 0.8}}, "ground_state": {"method": "r²SCAN", "program": "our DFT code", "energy_above_hull_meV_per_atom": 0, "magnetic_order": "none"}, "notes_on_the_results": {"notes": ["Aligned by the mean electrostatic potential, HSE06's valence-band top lies 0.71 eV below r²SCAN's, and its conduction-band bottom 0.31 eV above r²SCAN's, whose gap is 4.05 eV with the supercell's settings. Unless it is said below, a deep level stays put while those edges move, so its depth changes by that edge's shift.", "The charges' crossing (0/−3) lies 1.56 eV above the valence-band top. At the level (−2/−3) the hole is localised on a pair of O that were 2.62 Å apart. Its energy is taken from the orbital that it empties, in the distorted cell with that orbital filled, since r²SCAN would spread it out, and moves with the valence-band top from r²SCAN to HSE06.", "At a charge of −3, its 8 nearest O (at first 2.52 Å away) move about 0.25 Å outwards. At a charge of 0, with one unpaired electron and 95% of the atoms' spin on two O, one O atom nearby moves 1.7 Å, and then has 1 O at 1.36 Å. At a charge of +1, with two unpaired electrons and 81% of the atoms' spin on two O, one O atom nearby moves 1.0 Å towards the site, and then has 1 O at 1.25 Å, while one other O atom moves 0.9 Å towards the site. At a charge of +2, with one unpaired electron and 90% of the atoms' spin on two O, one O atom nearby moves 1.4 Å, and then has 1 O at 1.35 Å, while 2 other O atoms move 0.8 to 0.9 Å, and 4 atoms have between them formed 2 O–O bonds of 1.35 to 1.50 Å. At a charge of −2 the defect has the localised hole. It is shared by two O, which close from 2.62 to 2.28 Å and hold 48% and 41% of its orbital.", "At a charge of −1 it or the atoms near it can rearrange, but the best such structure that was found misses being stable by 0.21 eV where it comes nearest: its 8 nearest O (at first 2.52 Å away) move by up to 0.3 Å outwards and 0.3 Å inwards, and two O have formed a bond of 1.52 Å.", "At a charge of −2 the defect can capture an electron from the conduction-band bottom, which frees 3.04 eV. The atoms then move, by 4.1 amu^½ Å in mass-weighted distance, and give 1.72 eV to phonons, so the emission peaks at 1.32 eV. Of that relaxation, 0.52 eV is the correction for the cell's size, mostly for the ions' polarisation beyond it. The motion and its forces are only those within the cell. By the forces that set off that motion, the phonons' mean energy is 51 meV, and so the Huang–Rhys factor is 34. That makes the band 0.69 eV wide at half its height in the cold, and 0.80 eV at 300 K. The two states' parabolas cross 0.25 eV up, which is the classical barrier to capture without light. Any error in HSE06's gap passes into these energies. Stiff modes rule the phonons' mean energy, so the Huang–Rhys factor is a lower bound. The electron is taken from its band's edge, though by this method it first traps itself in this crystal, by 0.66 eV, which would lower the zero-phonon line by as much. In our tests in GaN, this method's emission peaks were 0.15 to 0.9 eV too low.", "The closed shell at a charge of −1 came out unstable beside a stable open one, from whose structure it wasn't started. So a lower form or spin of it may have been missed, and its energy and levels aren't settled. By this method a hole also traps itself in the perfect crystal, by 0.96 eV, so no more than the rest of its depth binds it to the defect.", "These numbers aren't settled, and are only for information. The charges that came out stable are +2, +1, 0, −2 and −3. With the Fermi level at the valence-band top, the formation energy came out at 7.31 eV at a charge of −1. Counted from the valence-band top, the runs put the level (0/−2) at 1.33 eV.", "O₂ is taken as no richer than at 1000 K and 1 bar, and all else is at 0 K. With the Fermi level less than 1.58 eV below the conduction-band bottom its energy is below zero, so it would form until it had pushed the Fermi level back.", "The size correction reaches 2.3 eV, so the energy at a charge of −3 is less sure. By this method, the last hole at a charge of +2 and +1 is bound hardly more deeply, if at all, than one that traps itself in the perfect crystal, which gains 0.96 eV with its self-interaction avoided. So it may belong or pass to the host, and those charges may not be stable. The charge +1 is stable by only 0.06 eV, which is within this method's error, so it may not be stable at all. Each charge's spin was chosen at a k-point that splits degenerate levels, and in PBEsol unless another came close there, so a higher one may be the true one. Only the nearest neighbours are listed, so longer bonds may be left out. In such a compound of Nb, HSE06's gap may be too wide as well as too narrow, and the levels' depths err with it. The edges' error also passes into the formation energies of charged states, and of those with a shallow or localised carrier."]}, "run_times": {"this_property": ["Our DFT code, r²SCAN single point (18 atoms, 36 k-points): 7 s on 4 vCPUs (Intel Xeon 6975P-C).", "Our DFT code, HSE06 single point (18 atoms, 32 k-points): 42 s on 16 vCPUs (AMD EPYC).", "Our DFT code, r²SCAN single point with band energies (18 atoms, 64 k-points, bands at 4 k-points): 12 s on 4 vCPUs (AMD EPYC).", "Our DFT code, r²SCAN DFPT Γ-point phonons, permittivity and Born charges with their ground state (18 atoms, 36 k-points, further k-points of its own for the field's response): 37 s on 16 vCPUs (AMD EPYC).", "pydefect, finite-size charge corrections, 64 runs: 2 to 8 s each on 4 vCPUs, summing to 2.8 min.", "Its runs, timed or not, include those on the perfect crystal, and any on an element, but not those behind its hull of competing phases."]}}